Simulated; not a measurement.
{"formula": "Sn(SO3)2", "space_group": "P2_1/c", "property": "point defect", "of": {"defect": "F on O's site", "site": ["O", "4e", 0.0859, 0.0769, 0.7522]}, "method": {"name": "r²SCAN supercell at one k-point, searched from several starting structures in PBEsol, corrected for its size, and set against HSE06's band edges", "program": "VASP 6.6.1, with our DFT code for the band edges and the permittivity, and pydefect 0.10.1 for the correction"}, "notes": ["Only the nearest neighbours are listed, so longer bonds may be left out.", "The remaining notes are on the crystal's structure and ground state.", "The gap in r²SCAN is typically 20 to 30% too narrow, by our tests."], "caution": "Some of these results are doubtful; see the notes after them.", "values": {"stable_charges": null, "transition_levels": null, "formation_energy_with_fermi_level_at_valence_band_top_eV": null, "formation_energy_with_fermi_level_in_mid_gap_eV": null}, "structure": {"cell": {"a": 4.734, "b": 8.421, "c": 7.083, "beta": 114}, "sites": [["Sn", "2a", 0, 0, 0], ["S", "4e", 0.3432, 0.1589, 0.7092], ["O", "4e", 0.0859, 0.0769, 0.7522], ["O", "4e", 0.2746, 0.1619, 0.2107], ["O", "4e", 0.3693, 0.6511, 0.581]], "relaxed_in": "r²SCAN", "starting_structure": "a guess, made by putting other elements into another crystal's structure, and relaxing or resizing it with learned potentials"}, "ground_state": {"method": "r²SCAN", "program": "our DFT code", "energy_above_hull_meV_per_atom": 53, "magnetic_order": "none"}, "notes_on_the_results": {"notes": ["Charges from +1 to −3 were calculated, in a supercell of 72 atoms whose images lie 10.0 Å apart. There, at one mean-value k-point, away from Γ, VASP relaxed 20 defect structures with PBEsol, and then, with r²SCAN, the best at each charge that the defect held. A relaxation stops, often at its first step in the second functional, once it is predicted to gain under 4 meV more in the first or 8 meV in the second, and that gain is counted. One that runs out of steps may have up to 50 meV left. The size correction (after Kumagai and Oba) uses a static permittivity of 5.1 to 9.1 by axis. Of three sites it is on the one that is lowest at a charge of +1, by 0.00 and 0.09 eV in PBEsol. Its other charges were started only there, and on another site its levels may differ.", "The band edges are HSE06's, by our DFT code, 4.4 eV apart. Aligned by the mean electrostatic potential, HSE06's valence-band top lies 0.66 eV below r²SCAN's, and its conduction-band bottom 0.24 eV above r²SCAN's, whose gap is 3.48 eV with the supercell's settings. These values leave out spin–orbit coupling, which hardly changes the ground state's gap. Unless it is said below, a deep level stays put while those edges move, so its depth changes by that edge's shift.", "The defect's levels aren't settled, since at a charge of −3 the whole cell rearranged. Started from the same rearrangement, the perfect supercell gains nothing that matters in PBEsol, so the rearrangement is the defect's own, and reaches too far for this cell.", "The study goes on without counting those runs of the defect, so none of the numbers below is settled. That leaves no calculated state at a charge of −3, though one there may be stable. It may lie far lower, so any formation energy below may be far too high, and any charge beyond those that were calculated is a guess. As the Fermi level rises through the gap, the defect's charge goes from +1 to 0, then −2. (+1/0) lies 2.10 eV above the valence-band top and 2.28 eV below the conduction-band bottom. (0/−2) lies 3.64 eV above the valence-band top and 0.74 eV below the conduction-band bottom. It takes more than one electron at once, but there the charge −1 lies 0.03 eV higher, so near that a negative U isn't shown. A missing state could only deepen the donor level.", "At a charge of +1, it has 1 S at 1.83 Å and 1 Sn at 2.18 Å, where O had 1 S at 1.53 Å and 1 Sn at 2.06 Å. At a charge of 0, with one unpaired electron and 59% of the atoms' spin on one S, it has 1 Sn at 1.95 Å, where O had 1 S at 1.53 Å and 1 Sn at 2.06 Å (of which 1 S is now 2.52 Å away), and lies 0.4 Å off the site. At a charge of −2, with one unpaired electron and 58% of the atoms' spin on one S, it has 1 Sn at 1.94 Å, where O had 1 S at 1.53 Å and 1 Sn at 2.06 Å (of which 1 S is now 2.55 Å away), and lies 0.5 Å off the site, and 2 O atoms have moved 0.7 to 0.9 Å towards the defect's site.", "Formation energy, not settled: 1.08 eV with the Fermi level in mid-gap (−1.01 eV at the valence-band top and −0.39 eV at the conduction-band bottom), under the conditions of growth that favour the defect most, with chemical potentials, counted from the elements at 0 K, of −2.77 eV for F and −1.72 eV for O, in equilibrium with elemental S, solid SnO₂ from the Materials Project, solid Sn(SO₄)₂ from the Materials Project and solid Sn₂OF₅ from the Materials Project. Where the energy is below zero, the defect would form until it had moved the Fermi level. These energies put the crystal 53 meV per atom above its competing phases of other formulas, so it is taken as level with them, which narrows the chemical potentials' range or fixes them.", "At a charge of +1 the defect can capture an electron from the conduction-band bottom, which frees 2.28 eV. Its luminescence isn't settled, since its levels aren't, so these numbers are only for information. The atoms then move, by 4.9 amu^½ Å in mass-weighted distance, and give 1.97 eV to phonons, so the emission peaks at 0.31 eV. Of that relaxation, 0.30 eV is the correction for the cell's size, mostly for the ions' polarisation beyond it. The motion and its forces are only those within the cell. By the forces that set off that motion, the phonons' mean energy is 42 meV, and so the Huang–Rhys factor is 47. That makes the band 0.68 eV wide at half its height in the cold, and 0.83 eV at 300 K. The two states' parabolas cross 0.01 eV up, which is the classical barrier to capture without light. Any error in HSE06's gap passes into these energies.", "At a charge of −3 at least one starting structure didn't settle, or rearranged the whole cell, and is left out.", "These further numbers aren't settled. A state at a charge of −3 isn't counted, since the whole cell rearranged. If it is counted, then by r²SCAN's own states, at +1, 0, −1, −2 and −3, (−2/−3) lies 0.29 eV below the conduction-band bottom."], "on_the_method": {"known_error": "Twenty donors' levels were 0.15 eV from measured ones on average, but the seven deeper than 0.1 eV were 0.4 off and the worst 1.4; formation energies were 0.5 eV off for Schottky and Frenkel pairs, nearly all in halides, and a like calculation of neutral oxygen vacancies was 0.8 eV off."}}, "run_times": {"this_property": ["Our DFT code, r²SCAN single point (18 atoms, 40 k-points): 17 s on 4 vCPUs (Intel Xeon).", "Our DFT code, HSE06 single point with band energies (18 atoms, 24 k-points, bands at 2 k-points): 40 s on 16 vCPUs (AMD EPYC).", "Our DFT code, r²SCAN single point with band energies (18 atoms, 72 k-points, bands at 4 k-points): 32 s on 4 vCPUs (Intel Xeon).", "Our DFT code, r²SCAN DFPT Γ-point phonons, permittivity and Born charges with their ground state (18 atoms, 40 k-points, further k-points of its own for the field's response): 29 s on 16 vCPUs (AMD EPYC).", "pydefect, finite-size charge corrections, 23 runs: 2 to 3 s each on 4 vCPUs, summing to 64 s.", "Its runs, timed or not, include those on the perfect crystal, and any on an element, but not those behind its hull of competing phases."]}}